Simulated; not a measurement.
{"title": "Diffusion of Pt through C49 TiSi₂, by Si vacancies", "series": ["Guests in C49 TiSi₂, on the Si site", "Pt in silicides, on a non-metal's site"], "method": "Plane-wave PAW DFT in our DFT code, in a neutral periodic cell of the ideal crystal, of fixed size, at 0 K, with no zero-point energy or spin–orbit coupling. The learned potential PET-OMat-S 1.0 proposed starting structures, and gives none of the values. r²SCAN relaxed them with quicker settings: a 2×2×2 k-mesh, a smearing of 0.2 eV, coarser grids, larger cores for a host's late metals, and plane waves that fade out around 390 eV. r²SCAN's energies are single points at those structures, on a 5×5×5 mesh (interpolated from a coarser one) with that cutoff at 570 eV and a search for lower electronic and magnetic states, and are extrapolated from a smearing of 0.1 eV to none. PBEsol, RPBE and optB86b-vdW gave single points on the coarse mesh, with spin only where r²SCAN has moments and with those structures stretched to each one's own lattice, and take r²SCAN's correction for the mesh.", "search": "The potential found 32 forms and tried 70 paths between them. r²SCAN then made 17 relaxations, screened the saddles that could matter by single points, and made 4 climbing-image elastic bands, from bent starts. No saddle's vibrations were calculated. The search allows one vacancy, within 4.8 Å of the guest, and at most one host atom on a wrong site, so it leaves out clusters of vacancies. This is diffusion through the perfect lattice, while in a real film grain boundaries are often much faster.", "definitions": "The migration barrier is the highest saddle of the lowest path found on which the guest can travel without end, over the defect's lowest form. The pair has to travel as a whole, so the vacancy must also get round the guest, or leave it and come back. A binding energy is positive where the two attract. The activation energies are the highest saddle over the lone guest on its site, with and without the cost of making the vacancy, and hold at low temperature while few guests are paired. But where a vacancy costs less than the binding energy, most guests on these sites are paired in equilibrium, so the one with equilibrium vacancies counts from the pair, and equals the migration barrier. Clusters aren't allowed for. A guest that prefers another sort of site has to pay that difference too. A removed host atom goes to a reservoir at either of two limits. Each is where the host meets that pure element (hexagonal close-packed Ti; diamond-cubic Si) or, if that comes first, where the other element's vacancies cost nothing. Each method has its own limits, which are named as in r²SCAN. These are outer bounds, which ignore antisites, the host's other compounds and any that the guest would form. A relaxation volume is by how much the defect would swell the crystal at a fixed shape (which the bulk modulus also assumes), and directions are on the conventional cell's three axes.", "known_errors": "Against measurements, the main method's activation energies with equilibrium vacancies, taken at a pure element's chemical potential or midway between the two and not at these records' narrower limits, were 51% off on average (2.25 eV, and at worst 101% too high, for Mo in MoSi₂) for 10 cases in TiC, ZrC, NbC, NiAl, MoSi₂, TiSi₂, CoSi₂ and TiN, and 9 were too high. That misses our mark for the values. The other functionals erred alike. The cell's size and the search's limits explain a part. The rest, which wasn't tested, is probably that real samples are off stoichiometry, and diffuse by clusters of defects or along boundaries. So diffusion in a real film may be many decades faster. The barrier wasn't checked apart from the other terms. In tests, a final mesh 1.6 times as dense moved 9 barriers by 0.01 eV on average (0.4% of their size, and 0.03 eV at most), and 21 vacancies' formation energies by 0.03 eV on average (1.4% of their size, and 0.13 eV at most). Cells of twice the size moved 14 barriers by 0.09 eV on average (3.0% of their size, and 0.39 eV at most), and 12 vacancies' formation energies by 0.07 eV on average (2.3% of their size, and 0.29 eV at most). VASP in our DFT code's place moved 7 barriers by 0.01 eV on average (0.3% of their size, and 0.02 eV at most), and 4 vacancies' formation energies by 0.01 eV on average (0.3% of their size, and 0.02 eV at most). The search can miss a lower path or form. Of 53 routes that a test searched again, twice as hard and with other potentials, 4 ended with a saddle or a resting form over 0.1 eV lower, and 2 with one that much higher, by up to 23% of the barrier. Binding energies are less sure in proportion. The denser mesh moved 7 of them by 0.03 eV on average (9% of their size, and 0.06 eV at most), and the larger cells moved 10 by 0.04 eV (10%, and 0.14 eV at most).", "host": {"name": "C49 TiSi₂", "structure": "ZrSi₂ type (C49)", "space_group": "Cmcm (63)", "r²SCAN lattice constants, Å": [3.527, 13.514, 3.565], "r²SCAN bulk modulus, GPa": 139, "supercell": "120 sites, at least 13.2 Å from their images", "formation energy, eV per atom": {"r²SCAN": -0.55, "PBEsol": -0.67, "RPBE": -0.52, "optB86b-vdW": -0.57}, "r²SCAN mean Bader charges, e": {"Ti": 1.25, "Si": -0.62}, "r²SCAN chemical potentials, in eV from the pure elements'": {"Ti-rich (where Si vacancies cost nothing)": {"Ti": -0.25, "Si": -0.7}, "Si-rich": {"Ti": -1.66, "Si": 0.0}}}, "values": {"migration barrier, eV": {"r²SCAN": 1.37, "PBEsol": 1.33, "RPBE": 1.27, "optB86b-vdW": 1.23}, "vacancy's formation energy, eV": {"against pure Si": {"r²SCAN": 0.7, "PBEsol": 1.14, "RPBE": 0.69, "optB86b-vdW": 0.88}, "Ti-rich (where Si vacancies cost nothing)": {"r²SCAN": 0.0, "PBEsol": 0.14, "RPBE": 0.0, "optB86b-vdW": 0.03}, "Si-rich": {"r²SCAN": 0.7, "PBEsol": 1.14, "RPBE": 0.69, "optB86b-vdW": 0.88}}, "activation energy with equilibrium vacancies, eV": {"Ti-rich (where Si vacancies cost nothing)": {"r²SCAN": 1.59, "PBEsol": 1.65, "RPBE": 1.46, "optB86b-vdW": 1.44}, "Si-rich": {"r²SCAN": 2.3, "PBEsol": 2.66, "RPBE": 2.15, "optB86b-vdW": 2.29}}, "binding energy of the lowest pair, eV": {"r²SCAN": -0.22, "PBEsol": -0.19, "RPBE": -0.18, "optB86b-vdW": -0.18}, "activation energy at a fixed concentration of vacancies, eV": {"r²SCAN": 1.59, "PBEsol": 1.51, "RPBE": 1.46, "optB86b-vdW": 1.41}, "the path's highest hop that moves the guest": {"in which": "the guest moves 2.36 Å", "its top over the lowest pair, eV": {"r²SCAN": 1.37, "PBEsol": 1.33, "RPBE": 1.27, "optB86b-vdW": 1.23}}, "directions": "That barrier is for travel within the (0 1 0) plane or any equivalent. A vacancy that goes further than 4.8 Å from the guest wasn't tried, and might open more directions at that barrier.", "migration barrier in all three dimensions (an upper bound), eV": {"r²SCAN": 2.61, "PBEsol": 2.57, "RPBE": 2.4, "optB86b-vdW": 2.45}, "agreement": "r²SCAN, PBEsol, RPBE and optB86b-vdW put the migration barrier from 1.23 to 1.37 eV, a spread of 10% of r²SCAN's value."}, "rates": {"about": "Each is log₁₀ of a rate in s⁻¹, as ν exp(−E/kT) with that functional's energy. ν is 2 THz, the frequency in a sine-shaped well of the limiting hop's r²SCAN height, length and mass. That leaves out the entropy and the number of equivalent hops, which can add two or more decades, and an error of 0.1 eV is 0.75 decades at 400 °C.", "one pair's passages over the highest saddle": {"100 °C": {"r²SCAN": -6.2, "PBEsol": -5.6, "RPBE": -4.9, "optB86b-vdW": -4.3}, "400 °C": {"r²SCAN": 2.0, "PBEsol": 2.4, "RPBE": 2.7, "optB86b-vdW": 3.1}, "800 °C": {"r²SCAN": 5.8, "PBEsol": 6.1, "RPBE": 6.3, "optB86b-vdW": 6.5}}}, "the lowest form, in r²SCAN": {"form": "The guest is on a site of Si, 0.09 Å from its centre. Empty site: Si (4.7 Å from the guest).", "guest's nearest atoms' distances, Å": {"Si": [2.47, 2.47, 2.47, 2.49, 2.91, 2.96, 3.14, 3.15], "Ti": [2.69, 2.72, 2.79, 2.8]}, "guest's Bader charge, e": -1.49, "guest's Bader volume, Å³": 20.0, "guest's moment, μB": 0.0, "relaxation volume, Å³": -0.2, "atoms around the guest (x y z from it, Å)": "Si 1.73 0.10 1.76; Si -1.74 0.10 -1.76; Si 1.73 0.10 -1.77; Si -1.75 0.06 1.77; Ti 0.01 -1.95 1.86; Ti -0.01 -1.95 -1.90; Ti -1.82 2.12 -0.01; Ti 1.81 2.13 0.00; Si 1.70 -2.36 -0.01; Si -1.72 -2.42 0.01; Si 0.00 2.59 1.77; Si 0.00 2.60 -1.78"}, "the highest saddle, in r²SCAN": {"on a hop in which": "the guest moves 2.36 Å", "guest's nearest atoms' distances, Å": {"Si": [2.59, 2.63, 2.64, 2.65, 2.71, 2.72], "Ti": [2.61, 2.61]}, "guest's Bader charge, e": -1.14, "guest's Bader volume, Å³": 22.0, "guest's moment, μB": 0.0, "relaxation volume, Å³": -1.9, "atoms around the guest (x y z from it, Å)": "Si -0.78 2.33 0.81; Ti -0.94 -2.23 0.98; Ti 1.02 2.17 -1.03; Si -2.51 -0.04 0.80; Si 0.85 -2.34 -0.86; Si -0.78 -0.06 2.54; Si 2.57 0.00 -0.85; Si 0.85 0.01 -2.59; Ti -2.63 1.97 -0.92; Ti 0.93 1.96 2.66; Ti -0.86 -2.01 -2.71; Ti 2.70 -2.02 0.87"}, "path": {"about": "Energies here are r²SCAN's with the quicker settings, over form A, which is the lowest with the final ones. These hops can be repeated without end, and each round advances the guest by 1.76 Å along [1 0 0] on average.", "forms": {"A": {"energy, eV": 0.0, "form": "The guest is on a site of Si, 0.09 Å from its centre. Empty site: Si (4.7 Å from the guest)."}, "B": {"energy, eV": 0.43, "form": "The guest is on a site of Si, 0.09 Å from its centre. Empty site: Si (3.5 Å from the guest)."}, "C": {"energy, eV": 0.49, "form": "The guest is on a site of Si, 0.13 Å from its centre. Empty site: Si (2.4 Å from the guest)."}}, "hops": [{"from": "B", "to": "C", "in which": "an atom of Si moves 2.34 Å", "top, eV": 1.01}, {"from": "C", "to": "C", "in which": "the guest moves 2.36 Å", "top, eV": 1.34}, {"from": "C", "to": "B", "in which": "an atom of Si moves 2.34 Å", "top, eV": 1.01}]}, "run_times": ["r²SCAN relaxation of the perfect supercell, in our DFT code (120 atoms): 64 s on 16 vCPUs (AMD EPYC).", "r²SCAN single points at the full cutoff, on the fine mesh with a search for lower electronic states, and on the coarse mesh, in our DFT code, 7 runs (119 to 120 atoms): 33 to 60 s each on one H100.", "single points in PBEsol, RPBE, optB86b-vdW, in our DFT code, 4 runs (119 to 120 atoms): 10 to 25 s each on one H100.", "relaxations of a reference crystal or molecule in each functional, in our DFT code, 8 runs (1 to 8 atoms): 11 to 103 s each on 8 vCPUs (AMD EPYC, AMD EPYC 9755).", "a search for forms and paths with the learned potential PET-OMat-S 1.0, which only proposes structures (119 atoms): 463 s on 8 vCPUs (AMD EPYC).", "a stretch of the search for the lowest path, which is many r²SCAN relaxations and elastic bands, in our DFT code (119 atoms): 139 s on one H100.", "a search for single sites' forms with the learned potential PET-OMat-S 1.0, which only proposes structures, 2 runs (119 to 120 atoms): 89 to 196 s each on 4 vCPUs (AMD EPYC, Intel Xeon).", "r²SCAN relaxations of one site, in our DFT code, 2 runs (119 to 120 atoms): 125 to 323 s each on 8 vCPUs (AMD EPYC, AMD EPYC 9755)."]}